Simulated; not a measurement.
{"formula": "Mg2CuZn2", "space_group": "Pmmn", "property": "Bader charges", "method": {"name": "r²SCAN, with Bader's analysis of the density", "program": "our DFT code", "known_error": "In our tests on over 100 crystals, our DFT code's and VASP's mean charges of an element differed by 0.01 e in the median, and by about 0.3 e at most, in perchlorates, where our DFT code's match a calculation with all the electrons."}, "notes": ["Sites are numbered by element in the order of the structure's list, and are given only where an element's atoms differ by 0.05 e or more.", "A Bader charge is not an oxidation state: in a salt it's usually smaller, and in an alloy it also counts how the atoms share the space.", "Our own script averages the atoms' charges, and gives any maximum of the density on a bond between two like atoms of a non-metal or metalloid to those atoms.", "Electrons between the atoms, as in an electride, count as an atom's unless the density has a maximum there."], "structure": {"origin_choice": 2, "cell": {"a": 3.094, "b": 4.304, "c": 12.049}, "sites": [["Mg", "2a", 0.25, 0.25, 0.1932], ["Mg", "2b", 0.25, 0.75, 0.5731], ["Cu", "2a", 0.25, 0.25, 0.8365], ["Zn", "2b", 0.25, 0.75, 0.0002], ["Zn", "2b", 0.25, 0.75, 0.3357]], "relaxed_in": "r²SCAN", "starting_structure": "a calculated one from the Alexandria database"}, "values": {"mean_charges_e": {"Mg": 1.49, "Cu": -0.94, "Zn": -1.02}, "charges_of_unlike_sites_e": {"Mg1": 1.54, "Mg2": 1.45, "Zn1": -0.26, "Zn2": -1.78}, "mean_basin_volumes_Å3": {"Mg": 6.8, "Cu": 19.3, "Zn": 23.6}}, "ground_state": {"method": "r²SCAN", "program": "our DFT code", "energy_above_hull_meV_per_atom": 96, "magnetic_order": "none"}, "notes_on_the_results": {"notes": ["The remaining notes are on the crystal's structure and ground state.", "The crystal's relaxation began in space group P2_1/m with 10 atoms in the primitive cell, and ended within 0.03 Å of the higher symmetry of space group Pmmn."]}, "run_times": {"this_property": ["Our DFT code, r²SCAN single point with Bader charges (10 atoms, 528 k-points): 19 s on 16 vCPUs (Intel Xeon)."]}}